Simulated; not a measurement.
{"material": "amorphous SiO₂/largely crystalline HfO₂ with an oxide layer of 75% Ga and 25% Sn", "family": "dipole layers between amorphous silica and largely crystalline hafnia", "design": {"dopant": "Ga", "codopant": "Sn", "share": 25}, "added_cations_1e14_per_cm2": {"Ga": 5.44, "Sn": 1.81}, "method": "Learned potentials made this structure. NEP89 quenched the two films, and PET-MAD relaxed them, and then, with every mass set to 25 u, melted the middle of the stack at 5000 K, held it at 3200 K for 4.5 ps, cooled it to 1400 K in 9 ps and then to 100 K, and relaxed it. r²SCAN at 500 eV (PAW, Γ point, dipole correction) then relaxed it for up to 12 steps, towards 0.12 eV/Å. Atoms tagged 0 stayed where the potentials put them, and those tagged 2 moved as one body. The undoped stacks' and crystalline oxides' values were calculated beforehand in the DFT code, with the same PAW files. A threshold shift is the vacuum step of a blank, which is the same stack with a layer of HfO₂, less this stack's.", "check_against_measurements": "This method missed its check: for six elements, differences between mean shifts were 0.32 V off, where 0.25 was allowed and predicting no change gives 0.44. That supports a large change's direction, and not its size. The other quantities are unchecked. No measured shift was compared for Ga. No measured shift was compared for Sn.", "limits": "There is no silicon channel, gate metal or fixed charge, and the layer was put at the interface by hand. The potentials have no explicit long-range electrostatics. PET-MAD's energies favour large dipoles more than r²SCAN's do, so it probably exaggerates differences between layers. The slab's free faces can set its gap. The melt's height is fixed by an assumed volume for each oxide, which the added thickness mostly repeats.", "note": "This is one small glass. Its step scatters from glass to glass by 0.6 to 1.2 V, depending on the layer, so only the mean of many is a prediction. A state's shares are as the DFT code divides it among the atoms, and another division would give other shares.", "zero_of_the_shifts": "The blank only adds HfO₂ to HfO₂, which should shift nothing, yet its vacuum step lies 0.26 ± 0.05 V from that of the stack with no layer, for an unknown cause. So the zero of these shifts is unsure by about that much, and those from the blank were mostly more negative than the measured ones.", "threshold_shift_of_all_cells_V": {"mean": 0.078, "standard_error": 0.067, "cells": 119, "mean_from_the_stack_with_no_layer": 0.344}, "r2SCAN": {"vacuum_step_hafnia_less_silica_eV": -1.49, "slab_gap_eV": 3.259, "highest_filled_state_shares": {"O": 0.94, "Si": 0.0, "Hf": 0.03, "Ga": 0.03, "Sn": 0.0}, "lowest_empty_state_shares": {"O": 0.6, "Si": 0.01, "Hf": 0.03, "Ga": 0.11, "Sn": 0.25}, "threshold_shift_V": -0.154, "largest_force_left_eV_per_angstrom": 0.053, "dopants": {"Ga": {"effective_coordination_number": 3.91, "oxygen_bond_angstrom": 1.846, "share_of_its_oxygens_on_Si": 0.32, "share_of_its_oxygens_on_Hf": 0.42}, "Sn": {"effective_coordination_number": 4.58, "oxygen_bond_angstrom": 2.027, "share_of_its_oxygens_on_Si": 0.0, "share_of_its_oxygens_on_Hf": 0.67}}, "Si_O_Si_bridges": 45, "oxygens_on_one_Si": 6, "O_O_bonds": 0}, "structure_from_the_learned_potentials": {"cell_angstrom": [10.5, 10.5, 29.0], "elements": "O O O O O O Si Si Si O O O Si O Si Si Si Si O O O O O Si O O O Si O O Si O O O Si O O O Si O O Si O O O O O Si Si O Si O O O O O Si O O Si O Si O Si Si Si O O Si O O O O Hf Hf O Hf Hf O O Hf O O O Hf O O O O O O O Hf O Hf O O O O O Hf Hf O O O Hf Hf Hf O Hf O Hf O O O Hf O Hf O O O O O Hf O O O O O Hf O O Hf O Hf O O O Hf O O Hf Hf O Ga O Ga O O Ga O Sn O O O Ga Sn O O O Ga Ga O O O", "tags": "110011000000110100011000011101011011011011000001000010111000010101010111122221121222212121222121212221222112111121121212212111122212111111112212111111111111111111111", "positions_angstrom": [[10.46, 5.463, 12.806], [2.94, 4.516, 10.236], [2.245, 6.961, 6.093], [9.739, 0.756, 5.306], [2.544, 2.016, 11.398], [6.472, 10.074, 10.593], [4.377, 3.445, 6.874], [8.325, 4.834, 6.655], [2.793, 5.748, 7.021], [3.972, 4.904, 6.242], [1.731, 2.239, 8.945], [9.006, 8.667, 5.634], [5.354, 1.964, 13.506], [4.491, 0.855, 12.726], [6.05, 4.673, 8.883], [7.869, 10.473, 11.286], [5.438, 9.182, 6.711], [8.047, 7.608, 6.431], [8.058, 1.578, 7.077], [0.557, 3.75, 10.855], [2.764, 9.7, 11.797], [2.16, 9.079, 7.844], [0.265, 2.458, 6.883], [9.608, 6.411, 8.666], [4.755, 3.789, 8.435], [6.9, 3.761, 9.938], [0.931, 7.924, 11.752], [0.04, 9.243, 11.295], [3.973, 8.956, 6.035], [5.722, 5.05, 16.062], [6.451, 1.424, 6.955], [8.107, 1.544, 10.893], [7.37, 4.128, 18.067], [10.213, 9.863, 7.514], [9.951, 4.814, 11.425], [8.613, 3.967, 11.834], [1.187, 9.284, 5.436], [5.336, 5.848, 9.75], [9.15, 9.535, 13.555], [9.506, 5.06, 7.767], [9.576, 5.902, 10.218], [2.56, 8.091, 12.015], [5.422, 9.258, 8.354], [1.712, 4.614, 7.493], [3.032, 2.526, 6.761], [6.487, 8.022, 6.304], [5.645, 2.652, 6.243], [3.685, 5.962, 9.848], [9.346, 2.083, 6.217], [3.34, 6.514, 8.334], [2.411, 8.58, 6.308], [6.914, 4.845, 7.502], [7.87, 10.362, 12.929], [8.411, 7.38, 8.04], [0.762, 9.66, 9.904], [8.973, 9.382, 10.759], [1.978, 3.15, 10.348], [0.404, 7.352, 8.437], [8.251, 6.157, 5.718], [1.647, 2.975, 7.515], [6.047, 0.08, 6.151], [3.439, 0.632, 11.5], [5.942, 1.275, 8.488], [7.454, 2.996, 11.26], [10.173, 9.781, 5.892], [5.494, 0.0, 9.383], [8.738, 3.546, 5.733], [4.115, 0.468, 10.049], [0.667, 8.96, 8.457], [6.311, 2.718, 12.415], [9.46, 9.661, 15.117], [4.227, 3.045, 14.15], [5.361, 6.908, 19.377], [2.038, 4.418, 22.161], [9.036, 4.412, 22.167], [0.287, 0.277, 21.87], [0.292, 7.002, 23.263], [7.316, 8.052, 19.519], [3.95, 9.385, 18.105], [7.29, 5.527, 21.882], [9.047, 0.109, 18.227], [7.29, 0.278, 21.876], [5.541, 5.858, 23.694], [0.271, 2.998, 21.679], [3.788, 1.749, 23.262], [9.048, 6.88, 19.895], [2.037, 0.609, 23.68], [3.884, 4.394, 18.196], [5.535, 3.046, 23.647], [1.948, 9.398, 19.882], [2.047, 8.302, 23.626], [3.806, 8.251, 21.674], [0.283, 1.75, 23.262], [2.204, 6.865, 19.477], [3.797, 7.004, 23.262], [0.797, 7.5, 15.065], [9.042, 8.299, 23.64], [0.485, 1.339, 17.951], [2.043, 5.862, 23.686], [2.03, 3.048, 23.629], [5.542, 9.663, 22.158], [0.314, 7.921, 19.501], [9.038, 0.604, 23.687], [3.791, 0.278, 21.868], [5.547, 8.3, 23.637], [7.255, 2.774, 19.572], [5.502, 0.211, 18.491], [5.541, 4.413, 22.17], [1.896, 10.124, 16.324], [3.754, 2.841, 19.55], [1.886, 4.146, 19.844], [5.716, 5.302, 18.164], [5.533, 0.603, 23.685], [10.227, 3.803, 17.898], [7.396, 6.645, 17.993], [7.286, 1.75, 23.269], [5.527, 1.619, 19.925], [9.038, 9.663, 22.16], [8.927, 7.976, 13.188], [9.045, 5.856, 23.691], [3.796, 2.999, 21.681], [10.439, 9.115, 17.84], [3.794, 5.526, 21.877], [2.242, 0.193, 18.173], [3.858, 1.441, 17.986], [5.64, 4.17, 19.993], [5.606, 9.38, 20.077], [9.029, 3.047, 23.645], [7.284, 2.996, 21.684], [2.04, 9.668, 22.154], [9.067, 9.382, 19.994], [0.288, 5.524, 21.876], [3.758, 8.084, 19.607], [2.096, 1.642, 19.822], [0.328, 2.698, 19.585], [8.968, 1.589, 19.605], [0.237, 6.397, 18.047], [7.268, 9.548, 18.101], [2.022, 5.332, 17.907], [9.019, 4.146, 20.077], [0.286, 8.249, 21.677], [7.294, 7.004, 23.269], [8.999, 5.437, 18.453], [7.296, 8.248, 21.679], [7.406, 1.902, 15.979], [0.893, 2.427, 14.503], [2.375, 3.442, 14.743], [6.255, 5.322, 13.5], [3.298, 7.114, 10.92], [0.475, 9.109, 15.945], [6.149, 1.431, 14.8], [7.495, 5.086, 14.994], [3.119, 7.752, 13.483], [2.967, 6.607, 16.721], [9.034, 6.102, 15.492], [9.962, 6.742, 13.987], [10.472, 2.638, 16.241], [1.81, 3.808, 16.501], [2.958, 5.177, 14.297], [9.041, 1.195, 16.464], [4.755, 4.869, 14.39], [2.534, 6.903, 14.964], [8.393, 3.372, 15.435], [6.848, 1.594, 17.749], [10.455, 10.106, 12.679]]}, "structure_after_r2SCAN": {"cell_angstrom": [10.5, 10.5, 29.0], "elements": "O O O O O O Si Si Si O O O Si O Si Si Si Si O O O O O Si O O O Si O O Si O O O Si O O O Si O O Si O O O O O Si Si O Si O O O O O Si O O Si O Si O Si Si Si O O Si O O O O Hf Hf O Hf Hf O O Hf O O O Hf O O O O O O O Hf O Hf O O O O O Hf Hf O O O Hf Hf Hf O Hf O Hf O O O Hf O Hf O O O O O Hf O O O O O Hf O O Hf O Hf O O O Hf O O Hf Hf O Ga O Ga O O Ga O Sn O O O Ga Sn O O O Ga Ga O O O", "tags": "110011000000110100011000011101011011011011000001000010111000010101010111122221121222212121222121212221222112111121121212212111122212111111112212111111111111111111111", "positions_angstrom": [[10.501, 5.43, 12.748], [2.933, 4.573, 10.237], [2.245, 6.961, 6.093], [9.739, 0.756, 5.306], [2.514, 2.121, 11.358], [6.394, 10.093, 10.585], [4.377, 3.445, 6.874], [8.325, 4.834, 6.655], [2.793, 5.748, 7.021], [3.972, 4.904, 6.242], [1.731, 2.239, 8.945], [9.006, 8.667, 5.634], [5.218, 2.106, 13.289], [4.417, 0.913, 12.593], [6.05, 4.673, 8.883], [7.8, 10.45, 11.258], [5.438, 9.182, 6.711], [8.047, 7.608, 6.431], [8.058, 1.578, 7.077], [0.526, 3.805, 10.714], [2.585, 9.843, 11.627], [2.16, 9.079, 7.844], [0.265, 2.458, 6.883], [9.608, 6.411, 8.666], [4.755, 3.789, 8.435], [6.954, 3.739, 9.854], [0.948, 7.944, 11.781], [-0.011, 9.226, 11.308], [3.973, 8.956, 6.035], [5.715, 5.448, 15.337], [6.451, 1.424, 6.955], [8.127, 1.508, 10.888], [7.244, 4.459, 17.29], [10.213, 9.863, 7.514], [9.948, 4.826, 11.362], [8.635, 3.957, 11.767], [1.187, 9.284, 5.436], [5.339, 5.837, 9.77], [8.943, 9.395, 13.513], [9.506, 5.06, 7.767], [9.546, 5.957, 10.225], [2.591, 8.236, 11.906], [5.422, 9.258, 8.354], [1.712, 4.614, 7.493], [3.032, 2.526, 6.761], [6.487, 8.022, 6.304], [5.645, 2.652, 6.243], [3.694, 5.999, 9.838], [9.346, 2.083, 6.217], [3.34, 6.514, 8.334], [2.411, 8.58, 6.308], [6.914, 4.845, 7.502], [7.711, 10.263, 12.892], [8.411, 7.38, 8.04], [0.686, 9.646, 9.908], [8.919, 9.358, 10.771], [1.962, 3.214, 10.29], [0.404, 7.352, 8.437], [8.251, 6.157, 5.718], [1.647, 2.975, 7.515], [6.047, 0.08, 6.151], [3.357, 0.725, 11.386], [5.942, 1.275, 8.488], [7.49, 2.987, 11.174], [10.173, 9.781, 5.892], [5.446, 0.016, 9.356], [8.738, 3.546, 5.733], [4.051, 0.518, 9.952], [0.667, 8.96, 8.457], [6.299, 2.756, 12.262], [9.244, 9.46, 15.085], [4.182, 3.35, 13.679], [5.325, 7.219, 18.759], [1.988, 4.761, 21.412], [8.985, 4.755, 21.418], [0.236, 0.62, 21.12], [0.241, 7.345, 22.513], [7.242, 8.36, 18.775], [3.909, 9.71, 17.341], [7.239, 5.87, 21.133], [8.988, 0.413, 17.486], [7.239, 0.621, 21.127], [5.49, 6.201, 22.944], [0.22, 3.341, 20.929], [3.737, 2.092, 22.513], [8.969, 7.213, 19.081], [1.986, 0.952, 22.93], [3.841, 4.577, 17.46], [5.485, 3.389, 22.897], [1.978, 9.736, 19.198], [1.996, 8.645, 22.876], [3.755, 8.594, 20.924], [0.232, 2.093, 22.512], [2.137, 7.189, 18.92], [3.746, 7.347, 22.512], [0.994, 7.657, 14.795], [8.992, 8.642, 22.89], [0.483, 1.721, 17.172], [1.992, 6.205, 22.936], [1.98, 3.391, 22.879], [5.492, 10.006, 21.408], [0.27, 8.217, 18.845], [8.988, 0.947, 22.938], [3.741, 0.621, 21.118], [5.496, 8.643, 22.888], [7.258, 3.14, 18.832], [5.484, 0.524, 17.706], [5.491, 4.756, 21.42], [1.907, 10.482, 15.566], [3.754, 3.084, 18.823], [1.819, 4.491, 19.121], [5.588, 5.664, 17.453], [5.483, 0.946, 22.935], [10.03, 4.048, 17.162], [7.26, 6.982, 17.248], [7.235, 2.093, 22.52], [5.511, 1.947, 19.141], [8.987, 10.006, 21.41], [8.836, 7.818, 13.121], [8.994, 6.199, 22.942], [3.745, 3.342, 20.931], [10.627, 9.546, 17.307], [3.743, 5.869, 21.128], [2.187, 0.502, 17.469], [3.824, 1.738, 17.244], [5.599, 4.502, 19.259], [5.533, 9.735, 19.309], [8.979, 3.39, 22.895], [7.233, 3.34, 20.934], [1.99, 10.01, 21.404], [8.991, 9.711, 19.248], [0.238, 5.867, 21.127], [3.716, 8.408, 18.838], [2.039, 1.975, 19.077], [0.237, 3.018, 18.836], [8.977, 1.882, 18.888], [0.253, 6.694, 17.391], [7.227, 9.819, 17.345], [2.03, 5.659, 17.406], [8.953, 4.49, 19.309], [0.235, 8.592, 20.927], [7.244, 7.346, 22.519], [8.923, 5.798, 17.574], [7.245, 8.591, 20.929], [7.451, 2.178, 15.346], [1.003, 2.727, 13.891], [2.361, 3.876, 14.184], [6.347, 5.579, 12.808], [3.306, 7.197, 10.861], [0.544, 9.367, 15.428], [5.915, 1.599, 14.642], [7.515, 5.411, 14.372], [3.355, 8.141, 13.315], [3.338, 6.966, 16.472], [9.07, 6.133, 15.306], [10.16, 6.797, 13.872], [10.418, 2.97, 15.51], [1.632, 4.41, 15.811], [3.044, 5.58, 13.773], [9.1, 1.414, 15.596], [4.818, 5.166, 13.684], [2.81, 7.216, 14.74], [8.334, 3.624, 14.656], [7.058, 1.824, 17.145], [10.314, 10.0, 12.747]]}, "run_times": ["melt and quench of 2 cells with the learned potential PET-MAD, 64 runs (165 atoms): 4,170 to 7,216 s each on 4 vCPUs (AMD EPYC).", "r²SCAN relaxation, 128 runs (165 atoms): 129 to 1,462 s each on 16 vCPUs (AMD EPYC, Intel Xeon).", "HSE06 single point, 4 runs (165 atoms): 573 to 1,313 s each on 16 vCPUs (AMD EPYC, Intel Xeon)."]}